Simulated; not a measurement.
{"formula": "Pb3SnTe4", "space_group": "P4/mmm", "property": "lattice thermal conductivity", "of": {"temperature_K": 300}, "method": {"name": "harmonic phonons by finite displacements in r²SCAN+rVV10", "program": "Our DFT code for the forces and phonopy 4.13 for the interpolation, with our own scripts for the force constants and sums", "known_error": "In our tests of r²SCAN, 11 of 136 crystals with a measured structure had an imaginary mode, and in 7 crystals whose lowest mode was at 20i to 73i cm⁻¹, VASP's lay within 9 cm⁻¹ of it."}, "notes": ["The vibrations are calculated without spin–orbit coupling, which can shift them with such heavy atoms.", "The remaining notes are on the crystal's structure and ground state.", "Without spin–orbit coupling, the gap in r²SCAN+rVV10 of a compound of Pb, Bi or Po can be far wider than the real one, as it is in PbTe and Bi₂Te₃.", "With spin–orbit coupling a gap in r²SCAN+rVV10 is usually too narrow, so it needn't be nearer the real one than the gap without."], "caution": "Some of these results are doubtful; see the notes after them.", "structure": {"cell": {"a": 4.563, "c": 12.904}, "sites": [["Pb", "1a", 0, 0, 0], ["Pb", "2h", 0.5, 0.5, 0.2508], ["Sn", "1b", 0, 0, 0.5], ["Te", "1c", 0.5, 0.5, 0], ["Te", "1d", 0.5, 0.5, 0.5], ["Te", "2g", 0, 0, 0.2534]], "relaxed_in": "r²SCAN+rVV10", "starting_structure": "a calculated one from the Materials Project"}, "values": {"conductivity_W_per_m_K": null}, "ground_state": {"method": "r²SCAN+rVV10", "program": "our DFT code", "energy_above_hull_meV_per_atom": 5, "magnetic_order": "none"}, "notes_on_the_results": {"notes": ["No conductivity was calculated, since the Boltzmann equation needs every phonon to be real.", "There are imaginary modes at 3 of the 6 wavevectors that were calculated. The lowest calculated mode is 37i cm⁻¹ at Γ. It has 58% of its kinetic energy on Sn and 40% on Te, and moves the atoms mostly perpendicular to c. Sn moves furthest. So the crystal would distort at 0 K, unless zero-point motion prevents it. Heat can make such a structure stable, which harmonic phonons can't show."]}, "run_times": {"this_property": ["Our DFT code, r²SCAN+rVV10 single point (8 atoms, 256 k-points): 20 s on 4 vCPUs (AMD EPYC).", "Our DFT code, r²SCAN+rVV10 single point, 32 runs: from 10 s (8 atoms, 256 k-points) to 1.7 min (16 atoms, 128 k-points) on 16 vCPUs, summing to 17 min.", "Our DFT code, r²SCAN DFPT permittivity and Born charges with their ground state (8 atoms, 128 k-points, 1,024-point k-mesh for the density and further k-points of its own for the field's response): 58 s on 16 vCPUs (AMD EPYC).", "phonopy, phonon spectrum and thermal properties from given force constants (8 atoms): 2 s on 4 vCPUs (AMD EPYC).", "phonopy, phonon density of states from given force constants (8 atoms): 2 s on 4 vCPUs (AMD EPYC).", "Together these used 4.8 vCPU-hours."]}}